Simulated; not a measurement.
{"step": "Ti(N(CH3)2)2Cl2* → Ti(N(CH3)2)Cl2* + N(CH3)2*", "covered_by": "C2H5*, 8 in the cell, or 5.8 a nm²", "face": "γ-TiAl(110)", "about": "Part of a network of reactions for the thermal atomic layer deposition of TiAl on itself. The slab was cut from the crystal at rev-vdW-DF2's lattice (a = 2.808, c = 4.064 Å), and is 8.4 Å thick, with its lowest 57% of atoms held and Al outermost. Its indices are those of the usual four-atom cell, whose a is √2 times that one. In rev-vdW-DF2 it had the lowest surface energy, by only 1 to 3%, of 8 endings of 5 low-index faces that aren't polar, each in its smallest cell, at chemical potentials midway between those of the film's equilibria with its two neighbouring solids. In rev-vdW-DF2's tests of this slab with Cl, CO and an adatom, a finer k-mesh than the energies' moved an energy of adsorption by up to 0.02 eV (1.3%), a wider cell (where the site was the same) by 0.02 eV (1.4%), and more held layers by 0.09 eV (6.0%), where the percentages are of those energies' mean size. The film is taken to be this form of the crystal, though it may grow in another, or be amorphous. The clean slab has no moment in rev-vdW-DF2, but r²SCAN+rVV10 has a magnetic state that is 5 meV an atom lower, which isn't used.", "method": "Plane-wave PAW DFT in our DFT code. rev-vdW-DF2 made the structures and vibrations, from starts that learned potentials proposed, and r²SCAN+rVV10, optB88-vdW and RPBE are single points on those structures. optB88-vdW is close kin to rev-vdW-DF2, so their agreement shows little. RPBE has no dispersion, so it binds large fragments too weakly, to the slab and to each other. A star marks what is adsorbed. Energies are electronic, with no zero-point energy unless they say so. PET-MAD ran with D3 dispersion. The slab is Al48Ti36, with its lowest 48 atoms held, in a cell of 1.37 nm² by 30 Å, with a dipole correction. Its k-mesh is 2×2 shifted for structures and 3×3 for energies, which are extrapolated from a Gaussian smearing of 0.2 eV. Each energy had a search for lower electronic states. rev-vdW-DF2's also tested for a magnet, and the other methods have spin only where it found one. In a bond or a structure the slab's atoms are marked (s) and the layer's (l), and z is from the slab's highest atom under the layer alone. Atoms count as bonded within 1.22 times the sum of their covalent radii plus 0.1 Å, and hollows of different stacking aren't told apart. Wavenumbers are with the slab held still, so by the reduced mass the stretch of a bond to one of its atoms is too low, by up to about half where that atom is much the lighter. The layer is held still too, so the stretch of a heavy atom's bond to one of its light atoms can be several times too low. The layer's copies are spectators, and whatever the equation names is added to them. Every structure has that same count, which stay whole on the slab but are arranged anew, and its energy is taken against the layer alone, as its own search arranged it, which needn't be the lowest way. What is added can squeeze the spectators into the rest of a small cell, which can cost more than on a wide face at this coverage. Only a metal atom that is added, bare or in a complex, may bond to spectators, and not if one of its ligands is their like. Any other bond to one counts as another species, and so as another step. Whether such a layer would form, or last at a process's temperature, isn't tested here. Each reactant and product is at its lowest found, in a cell of its own with the whole layer. But Ti(N(CH3)2)2Cl2* was sought by landing the free molecule, so a lower form may lie behind a barrier. A path may pass through such a form, and the values still count from the given one.", "the_layer_alone_in_rev-vdW-DF2": {"copies_by_their_bonds": {"C to 1 Al": 6, "C to 1 Al and 2 Ti; H to 1 Ti (×2)": 2}, "it_rebuilds_the_face": "It moves atoms of the slab by up to about 1.4 Å."}, "search": "The learned potential PET-MAD began 18 scans and 40 guesses with the bonds half made, tried tops in 112 further arrangements of the spectators, and refined the lowest. DFT tried 2 of its lowest paths, and a lower one may exist. Moves between sites, of the spectators too, are taken to be faster than the step.", "known_errors": ["Against 15 barriers of small molecules on Ru, Rh, Ir and NiAl, derived from measurements (three are those of functionals that match molecular beams, one of them RPBE), the mean absolute error was 0.41 eV (46% of the mean size) in rev-vdW-DF2, 0.50 (55%) in r²SCAN+rVV10, 0.35 (39%) in optB88-vdW and 0.16 (18%) in RPBE. On average rev-vdW-DF2 put the 7 from the gas 0.56 eV (77%) too low, the 5 splittings on the surface 0.29 eV (31%) too low and the 3 recombinations 0.28 eV (22%) too high. In rev-vdW-DF2, 29 differences between them of over 0.2 eV (0.87 on average) were 58% off, and 86% had the right sign. So rev-vdW-DF2 missed our pass mark (0.2 eV and 25%, with differences under 50% off and 85% right in sign). RPBE met it. Trends between faces are barely tested. No measured case had a halogen, a precursor or a large ligand, or was on Mo or a silicide.", "In all 26 whole reactions that were checked against tabulated enthalpies (of metal halides, carbonyls and RuO₄), all four methods put the way from the gaseous precursor to the film too far uphill, by a mean 1.6 to 1.9 eV a molecule (47% to 57% of the mean size). Their spread doesn't show this error, and how it's shared among the steps is unknown.", "That check is of clean faces. Among spectators only two values were checked, water's binding among O on Ru and CO's barrier to burning among O on Rh (with 0.44 of a layer, against the measured 0.5), and the mean absolute error was 0.18 eV (20% of the mean size) in rev-vdW-DF2, 0.33 (37%) in r²SCAN+rVV10, 0.18 (21%) in optB88-vdW and 0.27 (30%) in RPBE. These are too few for a pass.", "A lower arrangement may exist. A fragment that is no step's reactant has seldom had such a start.", "Of 161 random states and tops on covered faces, a search twice as long from another seed found one lower by over 0.1 eV for 29 (18%), by 1.12 eV at most, and only a higher one for 25. It found one for 1 of the 2 that had none.", "In 14 random cases with no spin in the narrower cells, VASP's r²SCAN+rVV10 gave the saddles' heights over their two ends within 0.008 eV of this program's on average (1.0% of their mean size), and 0.04 eV at worst."], "outcome": "On the lowest proposed path DFT couldn't converge this step's saddle, so the barrier is only an estimate, which may be too high or too low. The top is no stationary point: DFT relaxed it with its reacting coordinates held where PET-MAD's path was highest, and with springs on any other bond within the adsorbate that was about to part. ", "top_above_the_reactants_eV": {"clean": {"rev-vdW-DF2": 0.67, "r²SCAN+rVV10": 0.75, "optB88-vdW": 0.68, "RPBE": 0.57}}, "top_above_the_free_molecule_eV": {"clean": {"rev-vdW-DF2": -1.66, "r²SCAN+rVV10": -1.75, "optB88-vdW": -1.73, "RPBE": 0.13}}, "in_rev-vdW-DF2": {"apart": {"Ti(N(CH3)2)2Cl2*": "it lies clear of the slab"}, "at_the_top": {"bonds_to_the_slab_Å": {"N6–Al(s)": [2.05, 2.05]}, "own_bonds_Å": {"C2–N6": 1.49, "N6–C7": 1.48, "Ti1–N15": 1.87, "C11–N15": 1.46, "N15–C16": 1.46, "Ti1–Cl20": 2.26, "Ti1–Cl21": 2.24}, "bader_charge_e": -0.81, "bader_charges_e": {"Ti1": 1.7, "C2": 0.21, "N6": -1.47, "C7": 0.28, "C11": 0.33, "N15": -1.1, "C16": 0.33, "Cl20": -0.62, "Cl21": -0.59}, "work_function_eV": {"the_layer_alone": 4.12, "with_it": 4.03}, "moment_of_the_cell_μB": 0.81, "wavenumbers_cm-1": "14i 34 49 52 80 86 91 101 112 124 130 149 158 174 197 220 239 241 265 283 295 314 362 366 425 457 582 854 933 1005 1037 1049 1084 1088 1099 1127 1156 1193 1237 1358 1388 1390 1401 1411 1416 1427 1432 1437 1439 1456 1465 2829 2886 2889 2894 2903 2939 2940 2953 2959 3002 3011 3030", "to_the_nearest_spectators_Å": ["H12–H(l) 2.15", "H4–H(l) 2.16", "Ti1–H(l) 2.25"]}}, "notes": ["Ti(N(CH3)2)2Cl2* is bound differently on the clean face (Ti to 4 Al and 1 Ti; N to 1 Al (×2); Cl to 1 Al (×2)), so the two faces' values are of unlike states.", "The two faces' tops are bound in unlike ways, so their difference includes a change of path.", "In RPBE the reactant lies above the free molecule at this structure, so barriers and rates from that state mean little there."], "doubts": ["Some of these results are doubtful; see the notes after them."], "notes_on_the_results": {"doubts": ["Ti(N(CH3)2)2Cl2*, with the layer, moves an atom of the slab by about 1.43 Å, so it doesn't simply lie on the face as that was cut.", "The top, with the layer, moves an atom of the slab by about 2.02 Å, so it doesn't simply lie on the face as that was cut.", "The top has a moment, but r²SCAN+rVV10 would make the whole slab a magnet. So that method ran without spin, and its energy includes rev-vdW-DF2's change with spin, of -0.19 eV.", "The top has a moment in RPBE that differs from rev-vdW-DF2's by over 2 μB, so that energy may include the slab's own magnetism."]}, "run_times": ["a search for a fragment's layers with the learned potential PET-MAD (182 atoms): 8,131 s on 16 vCPUs (AMD EPYC).", "anneals by molecular dynamics, and relaxations with a learned potential, and not DFT (140 atoms): 118 s on one shared H100.", "relaxations with a learned potential, and not DFT (140 atoms): 3 s on one shared H100.", "rev-vdW-DF2 relaxation of a slab in our DFT code, 5 runs (140 atoms): 117 to 251 s each on 16 vCPUs (AMD EPYC, Intel Xeon).", "rev-vdW-DF2 single point on a slab in our DFT code, with a search for lower electronic states, 4 runs (140 to 161 atoms): 36 to 597 s each on 16 vCPUs (AMD EPYC, Intel Xeon).", "a search for a fragment's poses with the learned potential PET-MAD (105 atoms): 1,780 s on 16 vCPUs (AMD EPYC).", "a search for a step's saddles with the learned potential PET-MAD, 2 runs (105 to 161 atoms): 1,184 to 5,250 s each on 16 vCPUs (AMD EPYC, Intel Xeon).", "a search for a fragment's poses among spectators with the learned potential PET-MAD (161 atoms): 2,265 s on 16 vCPUs (Intel Xeon).", "rev-vdW-DF2 search for a saddle and its ends in our DFT code, with the learned potential PET-MAD choosing the steps (161 atoms): 8,887 s on 16 vCPUs (Intel Xeon).", "r²SCAN+rVV10 single point on a slab in our DFT code, with a search for lower electronic states, 2 runs (140 to 161 atoms): 354 to 547 s each on 16 vCPUs (Intel Xeon).", "optB88-vdW single point on a slab in our DFT code, with a search for lower electronic states (140 atoms): 178 s on 16 vCPUs (Intel Xeon).", "RPBE single point on a slab in our DFT code, with a search for lower electronic states (140 atoms): 67 s on 16 vCPUs (AMD EPYC).", "rev-vdW-DF2 single point on a slab in our DFT code, with a search for lower electronic states (161 atoms): 541 s on 32 vCPUs (Intel Xeon).", "optB88-vdW single point on a slab in our DFT code, with a search for lower electronic states (161 atoms): 552 s on 32 vCPUs (Intel Xeon).", "RPBE single point on a slab in our DFT code, with a search for lower electronic states (161 atoms): 642 s on 32 vCPUs (Intel Xeon).", "rev-vdW-DF2 force constants of an adsorbate by finite differences in our DFT code, 4 runs (161 atoms): 1,021 to 4,047 s each on 16 vCPUs (Intel Xeon)."]}